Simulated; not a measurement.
{"formula": "Ba2CeCu2Te5", "space_group": "C2/m", "property": "magnetic moments under pressure", "method": {"name": "r²SCAN+rVV10, from cells of slightly less and more volume with the shape and atoms relaxed, at 0 K", "program": "dft", "known_error": "In our tests of r²SCAN on three strongly magnetic metals, the net moment's fall with pressure was within 12% of the measured one in two of them, but three times too small in YFe₂, and in 29 crystals whose d ln m/d ln V was 1 or more, another meta-GGA found no magnetic order in half, and typically differed by a factor of two in the rest."}, "notes": ["The values leave out spin–orbit coupling.", "The remaining notes are on the crystal's structure and ground state.", "r²SCAN leaves the 4f electron of trivalent Ce at the Fermi level, which can make an insulator a metal. A partly filled 4f shell has several states in r²SCAN, and a calculation can end in one that is up to 0.1 eV per atom above the lowest.", "r²SCAN+rVV10 can give a metal moments that are too large, or that the real one lacks, and can choose the wrong order."], "structure": {"cell": {"a": 14.872, "b": 4.489, "c": 10.314, "beta": 114.68}, "sites": [["Ba", "4i", 0.1772, 0, 0.7023], ["Ce", "2a", 0, 0, 0], ["Cu", "4i", 0.4501, 0, 0.7171], ["Te", "2d", 0, 0.5, 0.5], ["Te", "4i", 0.1482, 0, 0.3224], ["Te", "4i", 0.3769, 0, 0.066]], "relaxed_in": "r²SCAN+rVV10", "starting_structure": "a guess, made by putting other elements into another crystal's structure, and relaxing or resizing it with learned potentials"}, "values": {"log_moment_slope_with_log_volume": 1.03, "hydrostatic_bulk_modulus_GPa": 39.3}, "ground_state": {"method": "r²SCAN+rVV10", "program": "dft", "energy_above_hull_meV_per_atom": 11, "magnetic_order": "antiferromagnetic"}, "notes_on_the_results": {"notes": ["With 2% less and more volume (steps of 0.02 in ln V), and the shape and atoms relaxed, in the same magnetic order, the pressure changes by +0.82 and −0.75 GPa, which is a bulk modulus of 39.3 GPa. Each 1% of volume changes a by 0.37%, b by 0.25% and c by 0.34%, and the angles too.", "The integral of the spin density's size, which is 0.10 μB per atom, changes by −2.21% when squeezed and by +1.91% when stretched, so d ln m/d ln V is 1.03."]}, "run_times": {"this_property": ["r²SCAN+rVV10 relaxation in a fixed cell, 11 runs (20 atoms, 175 k-points, spin-polarised): from 13 min (1 step) to 85 min (4 steps) on 16 vCPUs (Intel Xeon), summing to 7.1 h.", "r²SCAN+rVV10 relaxation in a fixed cell, with its SCF unconverged (20 atoms, 175 k-points, spin-polarised): 22 min on 16 vCPUs (Intel Xeon).", "r²SCAN+rVV10 relaxation in a fixed cell, out of memory (20 atoms, 175 k-points, spin-polarised): 6 s on 32 vCPUs (Intel Xeon).", "Together these used 120 vCPU-hours."]}}